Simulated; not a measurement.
{"formula": "Zr2Pt2GaSb", "space_group": "I-42d", "property": "point defect", "of": {"defect": "C on Sb's site"}, "method": {"name": "r²SCAN supercell at one k-point, searched from several starting structures in PBEsol, corrected for its size, and set against HSE06's band edges", "program": "VASP 6.6.1, with our DFT code for the band edges and the permittivity, and pydefect 0.10.1 for the correction", "known_error": "Twenty-four acceptors' levels were 0.26 eV from measured ones on average, and mostly too deep; formation energies were 0.5 eV off for Schottky and Frenkel pairs, nearly all in halides, and a like calculation of neutral oxygen vacancies was 0.8 eV off."}, "notes": ["Charges from +1 to −1 were calculated, in a supercell of 60 atoms whose images lie 11.8 Å apart. There, at one mean-value k-point, away from Γ, VASP relaxed nine defect structures with PBEsol, and then, with r²SCAN, the best at each charge that the defect held. A relaxation stops, often at its first step in the second functional, once it is predicted to gain under 4 meV more in the first or 8 meV in the second, and that gain is counted. One that runs out of steps may have up to 50 meV left. The size correction (after Kumagai and Oba) uses a static permittivity of 20.", "This method can miss carriers that trap themselves on low-spin Co in its oxides, so it may miss one on Pt here, and a shallow level may in truth be deep.", "Only the nearest neighbours are listed, so longer bonds may be left out.", "The remaining notes are on the crystal's structure and ground state.", "In an intermetallic compound, boride, carbide or silicide of a transition metal, the gap in r²SCAN can be too wide as well as too narrow.", "With spin–orbit coupling a gap in r²SCAN is usually too narrow, so it needn't be nearer the real one than the gap without."], "caution": "Some of these results are doubtful; see the notes after them.", "structure": {"cell": {"a": 6.292, "c": 12.567}, "sites": [["Zr", "8c", 0, 0, 0.2446], ["Pt", "8d", 0.2443, 0.25, 0.125], ["Ga", "4a", 0, 0, 0], ["Sb", "4b", 0, 0, 0.5]], "relaxed_in": "r²SCAN", "starting_structure": "a calculated one from the Open Quantum Materials Database"}, "values": {"host_band_gap_eV": 1.4, "stable_charges": [0, -1], "transition_levels": [{"charges": "0/-1", "above_valence_band_eV": 0.04, "below_conduction_band_eV": 1.36, "kind": "shallow acceptor"}], "formation_energy_with_fermi_level_at_valence_band_top_eV": {"0": 5.71, "-1": 5.75}, "formation_energy_with_fermi_level_in_mid_gap_eV": 5.05, "growth_for_these_energies": {"favours_the_defect": "most", "chemical_potentials_from_elements_at_0_K_eV": {"C": 0.0, "Sb": -0.48}, "in_equilibrium_with": ["solid ZrC from the Materials Project", "solid Pt₂ZrGa from our own calculations"]}}, "ground_state": {"method": "r²SCAN", "program": "our DFT code", "energy_above_hull_meV_per_atom": 0, "magnetic_order": "none"}, "notes_on_the_results": {"notes": ["Aligned by the mean electrostatic potential, HSE06's valence-band top lies 0.19 eV below r²SCAN's, and its conduction-band bottom level with r²SCAN's, whose gap is 1.21 eV with the supercell's settings. These values leave out spin–orbit coupling, which narrows the ground state's gap by 0.13 eV. Unless it is said below, a deep level stays put while those edges move, so its depth changes by that edge's shift.", "The level (0/−1) is shallow: no deeper state of its hole was found by a search that began in PBEsol, and a hydrogen-like model with a calculated band mass of 1.2 free-electron masses binds it by roughly 0.04 eV. No positive state was found to be stable in the gap (though +1 misses by under 0.01 eV).", "At a charge of −1, it has 4 Pt at 2.65 to 2.72 Å and 6 Zr at 2.98 to 3.13 Å, where Sb had 4 Pt at 2.74 Å and 6 Zr at 3.15 to 3.21 Å.", "At a charge of +1 it or the atoms near it can rearrange, but the best such structure that was found misses being stable by 0.00 eV where it comes nearest: it has 3 Pt at 2.16 to 2.79 Å and 3 Zr at 2.51 to 2.78 Å, where Sb had 4 Pt at 2.74 Å and 6 Zr at 3.15 to 3.21 Å (of which 3 Zr are now 3.62 to 3.82 Å away and 1 Pt is now 3.66 Å away), and lies 0.9 Å off the site.", "These numbers aren't settled, and are only for information. With the Fermi level at the valence-band top, the formation energy came out at 5.71 eV at a charge of +1."]}, "run_times": {"this_property": ["Our DFT code, r²SCAN single point (12 atoms, 36 k-points): 10 s on 4 vCPUs (AMD EPYC).", "Our DFT code, HSE06 single point with band energies (12 atoms, 75 k-points, bands at 2 k-points): 2.3 min on 16 vCPUs (AMD EPYC).", "Our DFT code, r²SCAN single point with band energies (12 atoms, 75 k-points, bands at 4 k-points): 13 s on 4 vCPUs (AMD EPYC).", "Our DFT code, r²SCAN DFPT Γ-point phonons, permittivity and Born charges with their ground state (12 atoms, 5×5×5 k-mesh, further k-points of its own for the field's response): 69 s on 16 vCPUs (AMD EPYC).", "pydefect, finite-size charge corrections, 8 runs: 2 to 3 s each on 4 vCPUs (AMD EPYC), summing to 17 s.", "Its runs, timed or not, include those on the perfect crystal, and any on an element, but not those behind its hull of competing phases."]}}